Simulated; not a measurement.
{"formula": "Ra6NpO8", "space_group": "Fm-3m", "property": "magnetic ground state among collinear orders", "method": {"name": "r²SCAN+U (U = 1 eV on Np)", "program": "dft", "known_error": "Our tests don't give its error for the magnetic order of a compound of Np or Pu, and it can choose the wrong order, or give one to a crystal that really has none."}, "notes": ["The moments are spins alone, and a site's is that within a sphere whose radius is about 0.4 of its atom's shortest bond.", "The values with spin–orbit coupling rest on a further run, with no atom moved and the spins started along c. All the others leave it out. A small change in an actinide's spin doesn't show that the coupling matters little.", "Nearly all the compounds of Ra from which the hull is built are copies of like elements' compounds, so a missing competing phase is likelier than usual.", "The moments on neptunium are the spins alone, without the orbital moment, which opposes the spin and is usually as large or larger. The real moments on neptunium, and their order, may be quite different, or they may vanish.", "With spin–orbit coupling a gap in r²SCAN+U is usually too narrow, so it needn't be nearer the real one than the gap without."], "caution": "Some of these results are doubtful; see the notes after them.", "structure": {"cell": {"a": 11.227}, "sites": [["Ra", "24d", 0, 0.25, 0.25], ["Np", "4a", 0, 0, 0], ["O", "8c", 0.25, 0.25, 0.25], ["O", "24e", 0.2042, 0, 0]], "relaxed_in": "r²SCAN+U (U = 1 eV on Np)", "starting_structure": "a guess, made by putting other elements into another crystal's structure, with its cell estimated from like compounds, by learned potentials and a fit to DFT's volumes"}, "values": {"magnetic_order": "ferromagnetic", "kind_of_order_is_decided_in_this_method": false, "net_moment_μB_per_formula_unit": 3.0, "magnetisation_T": 0.099, "site_moments_μB": {"Np": 2.65}, "with_spin_orbit": {"sizes_of_spin_moments_μB": {"Np": 2.51}, "net_spin_moment_μB_per_formula_unit": 2.86}, "without_it_on_the_same_k_points": {"sizes_of_spin_moments_μB": {"Np": 2.65}, "net_spin_moment_μB_per_formula_unit": 3.0}, "list_of_orders": [{"order": "spins opposed in 2/3 of the Np–Np pairs at 7.94 Å", "energy_meV_per_magnetic_atom": -0.1}, {"order": "spins opposed in half of the Np–Np pairs at 7.94 Å", "energy_meV_per_magnetic_atom": -0.1}, {"order": "parallel spins", "energy_meV_per_magnetic_atom": 0}, {"order": "no moments", "energy_meV_per_magnetic_atom": 1956}]}, "ground_state": {"method": "r²SCAN+U", "program": "dft", "energy_above_hull_meV_per_atom": 32}, "notes_on_the_results": {"notes": ["By their coarse meshes of k-points, the list's energies can be several meV off.", "The magnetic order is undecided, since the lowest states are too close to rank with confidence. One of them has opposed spins and no net moment, and the values are for another. The spins lie 7.9 Å or more apart and hardly couple, so they would be paramagnetic at all but the lowest temperatures.", "No state is clearly lower than this one, of those found from four collinear starts. The list's distances and energies, per Np, are from rougher runs with fewer k-points, on the structure relaxed from parallel spins. With the full k-points, and relaxed only where that promised a gain, the best other state lies 0.1 meV per Np lower. That is so slight that parallel spins are shown by convention. The gap depends on the order: in r²SCAN+U and on the same k-points, another state, with opposed spins and no net moment, has a gap that is 0.07 eV wider. In the list, the state at +1956 is a metal.", "The electrons with a U may settle in several states, and this is the lowest that a search found in this cell. A run that starts from free atoms' orbitals, with high parallel spins, ends instead in a metal. Before DFT's relaxation, which may have begun from a structure that a learned potential had relaxed, that lies 77 meV per atom above the lowest state that a search of the orbitals finds."]}}